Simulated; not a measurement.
{"formula": "BaMn(PO4)2", "space_group": "P-3", "property": "phonon spectrum", "method": {"name": "harmonic phonons by finite displacements in r²SCAN+U", "program": "The DFT code for the forces and phonopy 4.13 for the interpolation, with our own scripts for the force constants and sums", "known_error": "In our tests of r²SCAN on magnetic insulators, mostly with a U, the highest optical frequency at Γ, without any longitudinal shift, was typically 1% from the measured one and at worst 35% (17 crystals), and the entropy, which lacks the spins' part, up to 22% too low (4)."}, "notes": ["The force constants are from frozen waves at 4 distinct wavevectors, on a superlattice that is at least 9 Å across.", "The LO–TO splitting is from Born charges and ε∞ found by perturbation theory with PBEsol+U, on the crystal as relaxed in PBEsol+U, with a U of 3.9 eV on Mn, so the longitudinal modes and the highest frequency are less sure than the rest.", "On a superlattice under 10 Å across the displacements may be off by 5% or more, since it has few of the long waves on which they rest.", "The sums over the modes are given whether or not the crystal survives to each temperature, and leave out anharmonicity, thermal expansion and the spins' part.", "An instability between the calculated wavevectors could be missed, as could a weak one to a uniform strain.", "The Debye temperature is that of a Debye spectrum with the same mean frequency, and can lie far from the usual one, which rests on the sound waves.", "The dispersion's lines are in the reciprocal axes of the conventional cell, and run from Γ up to the wave that doubles the primitive cell. A point with * is interpolated, which is least sure for the lowest branches, and can make a real mode imaginary. At ζ = 0 the longitudinal modes have their shift for that direction. On a superlattice under 10 Å across, a low mode with * can be off by half or more, as one was in our test of HfVGe.", "The remaining notes are on the crystal's structure and ground state.", "In our tests on oxides, the gap in r²SCAN with a U missed measured ones by 0.5 eV on average, and was about as often too wide as too narrow.", "r²SCAN+U can choose the wrong magnetic order, or give one to a crystal that really has none."], "caution": "The crystal's structure or ground state is in some doubt; see the notes after the results.", "values": {"has_imaginary_modes": false, "highest_frequency_cm-1": 1145, "optical_frequencies_at_gamma_cm-1": [90, 90, 104, 139, 139, 193, 193, 241, 260, 260, 302, 336, 336, 356, 429, 429, 435, 435, 464, 509, 524, 595, 595, 627, 627, 949, 949, 994, 998, 998, 1002, 1063, 1142], "frequencies_at_zone_boundary_cm-1": {"A": [64, 64, 69, 69, 84, 115, 129, 129, 219, 219, 234, 234, 246, 306, 347, 347, 357, 431, 431, 432, 432, 466, 523, 537, 594, 594, 628, 628, 949, 949, 998, 998, 1002, 1006, 1141, 1145], "M": [72, 75, 102, 115, 143, 143, 173, 192, 211, 212, 258, 262, 274, 288, 320, 329, 349, 394, 405, 425, 427, 479, 502, 512, 593, 623, 648, 659, 953, 970, 988, 994, 1001, 1078, 1086, 1137], "L": [76, 78, 106, 115, 140, 143, 171, 195, 211, 212, 256, 258, 280, 286, 316, 336, 349, 395, 406, 416, 428, 486, 499, 513, 593, 614, 648, 663, 953, 972, 988, 991, 1001, 1080, 1081, 1134]}, "dispersion_cm-1": {"(ζ, 0, 0)": {"ζ = 0": [0, 0, 0, 90, 97, 104, 139, 139, 193, 200, 241, 260, 260, 302, 336, 356, 377, 429, 435, 435, 462, 464, 509, 524, 595, 595, 627, 639, 949, 994, 998, 998, 1002, 1063, 1092, 1142], "ζ = 1/4*": [62, 64, 89, 98, 116, 144, 152, 165, 203, 210, 228, 254, 258, 306, 321, 354, 381, 406, 416, 432, 436, 470, 496, 522, 588, 617, 643, 649, 952, 968, 995, 1000, 1007, 1068, 1098, 1135], "ζ = 1/2": [72, 75, 102, 115, 143, 143, 173, 192, 211, 212, 258, 262, 274, 288, 320, 329, 349, 394, 405, 425, 427, 479, 502, 512, 593, 623, 648, 659, 953, 970, 988, 994, 1001, 1078, 1086, 1137]}, "(ζ, ζ, 0)": {"ζ = 0": [0, 0, 0, 90, 97, 104, 139, 139, 193, 200, 241, 260, 260, 302, 336, 356, 377, 429, 435, 435, 462, 464, 509, 524, 595, 595, 627, 639, 949, 994, 998, 998, 1002, 1063, 1092, 1142], "ζ = 1/3*": [70, 94, 94, 109, 167, 167, 196, 196, 213, 230, 230, 256, 275, 277, 277, 334, 402, 402, 406, 419, 419, 442, 505, 505, 598, 645, 646, 646, 966, 966, 967, 1010, 1010, 1081, 1081, 1123], "ζ = 1/2": [72, 75, 102, 115, 143, 143, 173, 192, 211, 212, 258, 262, 274, 288, 320, 329, 349, 394, 405, 425, 427, 479, 502, 512, 593, 623, 648, 659, 953, 970, 988, 994, 1001, 1078, 1086, 1137]}, "(0, 0, ζ)": {"ζ = 0": [0, 0, 0, 90, 90, 139, 139, 151, 193, 193, 241, 260, 260, 305, 336, 336, 356, 429, 429, 435, 435, 466, 524, 530, 595, 595, 627, 627, 949, 949, 998, 998, 1002, 1004, 1129, 1142], "ζ = 1/4*": [37, 37, 51, 85, 85, 133, 133, 138, 203, 203, 244, 250, 250, 306, 341, 341, 357, 430, 430, 434, 434, 466, 523, 534, 594, 594, 628, 628, 949, 949, 998, 998, 1002, 1005, 1134, 1144], "ζ = 1/2": [64, 64, 69, 69, 84, 115, 129, 129, 219, 219, 234, 234, 246, 306, 347, 347, 357, 431, 431, 432, 432, 466, 523, 537, 594, 594, 628, 628, 949, 949, 998, 998, 1002, 1006, 1141, 1145]}}, "density_of_states": {"bin_width_cm-1": 100, "percent_of_modes": [9, 14, 15, 11, 14, 6, 9, 0, 0, 9, 9, 4]}, "mean_frequency_cm-1": 482, "mean_frequency_by_element_cm-1": {"Ba": 88, "Mn": 353, "P": 630, "O": 510}, "debye_temperature_of_the_mean_frequency_K": 924, "widest_gap_cm-1": 283, "branch_groups": [{"branches": 22, "range_cm-1": [0, 486], "kinetic_energy_percent": {"O": 64, "Ba": 14, "Mn": 12, "P": 10}}, {"branches": 2, "range_cm-1": [494, 537], "kinetic_energy_percent": {"O": 77, "P": 20}}, {"branches": 4, "range_cm-1": [586, 666], "kinetic_energy_percent": {"O": 64, "P": 28}}, {"branches": 8, "range_cm-1": [949, 1145], "kinetic_energy_percent": {"O": 71, "P": 28}}], "zero_point_energy_meV_per_atom": 89.6, "vibrational_free_energy_meV_per_atom": {"50 K": 89, "100 K": 88, "200 K": 80, "298 K": 66, "600 K": -9, "1000 K": -160}, "vibrational_entropy_J_per_K_mol_atoms": {"50 K": 1.2, "100 K": 4.3, "200 K": 10.9, "298 K": 16.7, "600 K": 30.2, "1000 K": 41.8}, "isochoric_heat_capacity_J_per_K_mol_atoms": {"50 K": 2.6, "100 K": 6.7, "200 K": 12.7, "298 K": 16.4, "600 K": 21.6, "1000 K": 23.6}, "isochoric_specific_heat_at_298_K_J_per_g_K": 0.515, "mean_on_site_force_constant_N_per_m": {"Ba": 73, "Mn": 494, "P": 955, "O": 341}, "rms_displacement_along_one_axis_at_298_K_Å": {"Ba": 0.092, "Mn": 0.061, "P": 0.065, "O": 0.089}, "rms_displacement_along_one_axis_at_0_K_Å": {"Ba": 0.039, "Mn": 0.035, "P": 0.039, "O": 0.057}, "rms_displacement_by_axis_at_298_K_Å": {"Ba": {"c": 0.097, "perpendicular to c": 0.09}, "Mn": {"c": 0.069, "perpendicular to c": 0.057}, "P": {"c": 0.072, "perpendicular to c": 0.061}, "O": {"c": 0.098, "perpendicular to c": 0.083}}}, "structure": {"cell": {"a": 4.796, "c": 7.639}, "sites": [["Ba", "1a", 0, 0, 0], ["Mn", "1b", 0, 0, 0.5], ["P", "2d", "1/3", "2/3", 0.29], ["O", "2d", "1/3", "2/3", 0.0912], ["O", "6g", 0.0548, 0.3375, 0.3515]], "relaxed_in": "r²SCAN+U (U = 1.7 eV on Mn)", "starting_structure": "a calculated one from the Alexandria database"}, "ground_state": {"method": "r²SCAN+U", "program": "dft", "energy_above_hull_meV_per_atom": 0, "magnetic_order": "ferromagnetic", "kind_of_order_is_decided_in_this_method": false}, "notes_on_the_results": {"notes": ["The optical frequencies at Γ are without the shift of the longitudinal modes, which takes none above the highest.", "The zone's boundary is listed only where a wave doubles the cell. The softest mode there has 88% of its kinetic energy on Ba and 10% on O, and moves the atoms mostly perpendicular to c. Ba moves furthest.", "The forces are those of its calculated ferromagnetic order at 0 K.", "The remaining notes are on the crystal's structure and ground state.", "The magnetic order is undecided, since the lowest states are too close to rank with confidence.", "The gap depends on the order: in r²SCAN+U and on the same k-points, another state, with opposed spins and no net moment, has a gap that is 0.06 eV wider."]}, "run_times": {"this_property": ["r²SCAN+U single point (12 atoms, 192 k-points, spin-polarised): 26 s on 4 vCPUs (AMD EPYC).", "r²SCAN+U single point, 59 runs (spin-polarised): from 13 s (12 atoms, 192 k-points) to 43 s (24 atoms, 96 k-points) on 16 vCPUs (AMD EPYC), summing to 28 min.", "PBEsol+U single point, 2 runs (12 atoms, spin-polarised): 5 s (75 k-points) and 13 s (288 k-points) on 4 vCPUs (AMD EPYC).", "PBEsol+U relaxation (12 atoms, 75 k-points, spin-polarised, 7 steps): 18 s on 4 vCPUs (AMD EPYC).", "PBEsol+U single point with band energies, 2 runs (12 atoms, 288 k-points, spin-polarised): 9 s (bands at 40 k-points) and 13 s (bands at 90 k-points) on 16 vCPUs (AMD EPYC).", "PBEsol+U DFPT permittivity and Born charges with their ground state (12 atoms, 150 k-points, further k-points of its own for the field's response, spin-polarised): 19 s on 16 vCPUs (AMD EPYC).", "phonopy, phonon spectrum and thermal properties from given force constants (12 atoms): 6 s on 4 vCPUs (AMD EPYC).", "phonopy, phonon density of states from given force constants (12 atoms): 4 s on 4 vCPUs (AMD EPYC).", "phonopy, phonon dispersion from given force constants (12 atoms): 2 s on 4 vCPUs (AMD EPYC).", "Together these used 7.8 vCPU-hours."]}}